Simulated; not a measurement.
{"formula": "Zn2P2S6", "space_group": "R-3", "property": "Bader charges", "method": {"name": "r²SCAN+rVV10, with Bader's analysis of the density", "program": "our DFT code", "known_error": "In our tests on over 100 crystals, our DFT code's and VASP's mean charges of an element differed by 0.01 e in the median, and by about 0.3 e at most, in perchlorates, where our DFT code's match a calculation with all the electrons."}, "notes": ["A Bader charge is not an oxidation state: in a salt it's usually smaller, and in an alloy it also counts how the atoms share the space.", "Our own script averages the atoms' charges, and gives any maximum of the density on a bond between two like atoms of a non-metal or metalloid to those atoms.", "The remaining notes are on the crystal's structure and ground state.", "The gap in r²SCAN+rVV10 is typically 20 to 30% too narrow, by our tests."], "values": {"mean_charges_e": {"Zn": 1.01, "P": 1.27, "S": -0.76}, "mean_basin_volumes_Å3": {"Zn": 11.2, "P": 11.0, "S": 25.4}}, "structure": {"cell": {"a": 5.946, "c": 19.301}, "sites": [["Zn", "6c", 0, 0, 0.167], ["P", "6c", 0, 0, 0.4431], ["S", "18f", 0.0009, 0.3315, 0.5827]], "relaxed_in": "r²SCAN+rVV10", "starting_structure": "a calculated one from the Open Quantum Materials Database"}, "ground_state": {"method": "r²SCAN+rVV10", "program": "our DFT code", "energy_above_hull_meV_per_atom": 0, "magnetic_order": "none"}, "run_times": {"this_property": ["Our DFT code, r²SCAN+rVV10 single point with Bader charges (10 atoms, 200 k-points): 19 s on 4 vCPUs (AMD EPYC)."]}}